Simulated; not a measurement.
{"formula": "GdCuAl3", "space_group": "I4mm", "property": "altermagnetism and spin splitting", "method": {"name": "r²SCAN", "program": "dft", "known_error": "Its classing of a given order agreed with a second analysis for all 137 antiferromagnets in our tests, so it is as sure as the calculated order and structure."}, "notes": ["In the calculated order, spins are opposed in half of the Gd–Gd pairs at 4.15 Å and in all at 5.87 Å. The real crystal's pattern can be another.", "The remaining notes are on the crystal's structure and ground state.", "r²SCAN can choose the wrong magnetic order in a metal."], "caution": "The crystal's structure or ground state is in some doubt; see the notes after the results.", "structure": {"cell": {"a": 4.148, "c": 10.612}, "sites": [["Gd", "2a", 0, 0, 0], ["Cu", "2a", 0, 0, 0.3716], ["Al", "2a", 0, 0, 0.5925], ["Al", "4b", 0, 0.5, 0.2517]], "relaxed_in": "r²SCAN", "starting_structure": "a calculated one from the Materials Project"}, "values": {"is_altermagnet": false, "largest_spin_moment_within_a_sphere_μB": 7.13}, "ground_state": {"method": "r²SCAN", "program": "dft", "energy_above_hull_meV_per_atom": 0, "magnetic_order": "antiferromagnetic", "kind_of_order_is_decided_in_this_method": false}, "notes_on_the_results": {"notes": ["It isn't an altermagnet, since a translation takes one spin's atoms to the other's, which makes the two spins' bands the same at every k-point. None of the orders that were searched is one.", "The remaining notes are on the crystal's structure and ground state.", "The magnetic order is undecided, since the lowest states are too close to rank with confidence."]}}